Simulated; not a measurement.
{"property": "XPS core-level shifts at a defect", "host": "germanium", "formula": "Ge", "space_group": "Fd-3m", "defect": "Os on a site of Ge", "symbol": "Os_Ge(0)", "charge": 0, "series": ["Core-level shifts of the host's atoms around a guest on a site of Ge in germanium"], "method": "Every value is calculated by DFT, and not measured, in the plane-wave PAW program VASP 6.6.1. The cell has 216 sites, on the measured lattice (at 298 K, doi:10.1107/S0021889875010965), with one mean-value k-point, a cutoff of 410 eV, a finer grid for the density than usual and the PAW files Ge_GW and Os_pv. The Ge that gets a hole has Ge_d_GW instead, whose d shell is in the valence, both with the hole and without, but not in the relaxation or the table of atoms. The start is the lowest state of this charge in an earlier search of many sites, shapes and spins, in r²SCAN and HSE06. Its relaxation is in the meta-GGA r²SCAN, as a closed shell. That state's bonds, charges and core levels are used to choose at most three atoms, within 5.5 Å of the defect. On that structure, r²SCAN, the screened hybrid HSE06 and the GGA PBEsol give each one's binding energy as the difference of two total energies (ΔSCF), without and with a whole core hole. Its electron leaves the cell, the valence electrons relax, and the atoms and the other core electrons are held. The hole has no spin, and there is no spin–orbit coupling. Such an energy holds a constant of the PAW file, so only its shift is given, from a reference in the same supercell. Our own code aligns each cell with the perfect one by its far atoms' core levels, and takes out the potential of a charged defect's images, as Kumagai and Oba's point charges (Phys. Rev. B 89, 195205) in the crystal's calculated static permittivity. Bader charges are from critic2, with the smooth valence density summed in the whole density's basins, so they can differ from all-electron ones. The warm-ups start from neutral atoms' density, which in a charged cell draws a harmless warning from VASP's mixer (BRMIX).", "definitions": "A positive shift is to a higher binding energy. It's that between two peaks of one sample, with one Fermi level, in the limit of few defects. A defect that moves the Fermi level also moves all the peaks together, which isn't counted. A charged defect's own potential is counted, with no screening by free carriers or by a nearby defect of the other sign. The initial-state part is from the Kohn–Sham core level in the ground state, and the screening part is the rest, which is negative where the electrons screen the hole better than at the reference. The final state is the one that an SCF with a closed shell reached, and there are no satellites, widths or intensities. Few atoms lie beside a dilute defect, so a shift doesn't show that its peak could be seen. A small v is a vacancy.", "lab_check": "This method missed its lab check, whose mark was a mean miss of 25%. On 36 shifts of a host's atom with one or two known bonds changed, r²SCAN's mean miss was 0.63 eV, or 56% of the measured shifts' mean size (59% in HSE06 and 52% in PBEsol). Of the 34 that were measured at 0.3 eV or more, it gave 33 the right sign and 1 almost no shift, but it gave the smaller shift of Si–H in silicon the wrong sign. All are lines of O, C, Si, Ge or As, so no metal's line was checked, and none was measured at a lone defect in a bulk crystal. They are of the same bond at a surface, at an interface or in a film, where its strain, screening and charge differ. Our shift was too large in 13 of the 14 where our defect was charged (mostly O–H), and too small in 15 of the 22 where it was neutral. On 6 shifts between two forms of a guest, mostly in heavily doped or implanted samples, r²SCAN's mean miss was 2.55 eV (89%), with every sign right. Most of that miss is from two shifts in SiO₂ between forms of opposite charge, which it made about 2.5 times too large.", "known_error": "In our tests in r²SCAN, a cell about twice as large moved 35 shifts at 16 charged defects by a mean 0.02 eV (1.5% of their mean size) and at most 0.08, and 12 shifts at 6 neutral ones by a mean 0.04 eV (6%) and at most 0.15, at a deep defect in silicon. A cutoff of 600 eV with harder PAW files for the light elements moved 20 shifts by a mean 0.01 eV (0.7%). Like atoms' core levels in the perfect cells differ by up to 0.04 eV, and mostly by under 0.01, so a shift of under 0.1 eV means little. Searching 47 defects again, with three times the random moves, found a state that was over 0.1 eV lower at 5 of their 154 stable charges (3%), all in oxides.", "notes": ["Os's own line isn't given, as this defect is the reference for Os's other forms in this crystal.", "With one k-point, atoms that should be alike beside a deep defect in silicon can differ in their places and shifts, and the most shifted of them is the one given. This host's narrow gap probably gives it the same error."], "lines": [{"line": "Ge 2p", "atom": "Ge5", "which": "the Ge whose bonds the defect changes most, or one of several such, which is on or near a site of its own, 2.4 Å from the nearest part of the defect", "neighbours_in_r²SCAN": "1 Os at 2.38 Å and 3 Ge at 2.47 Å", "Bader_charge_in_r²SCAN_e": 0.11, "against": "the line of Ge in the perfect crystal", "shift_eV": {"r²SCAN": -0.32, "HSE06": -0.28, "PBEsol": -0.33}, "agreement_between_methods": "The three methods agree on the sign. They span 0.05 eV, or 16% of their mean size.", "parts_in_r²SCAN_eV": {"initial_state": -0.29, "screening": -0.03}, "alignment_and_images_included_in_r²SCAN_eV": -0.02, "reference_sites_in_r²SCAN": [{"neighbours": "4 Ge at 2.45 Å", "Bader_charge_e": 0.0}]}], "structure_in_r²SCAN": {"shape": "One Os lies on a 4-fold site of Ge, with 4 Ge at 2.37 to 2.38 Å.", "largest_force_eV_per_Å": 0.02, "triplet_above_the_closed_shell_at_this_structure_and_k_point_eV": 0.7, "primitive_cell_Å": ["0.0000 2.8289 -2.8289", "-2.8285 -2.8288 0.0000", "0.0000 2.8289 2.8289"], "supercell_matrix": [[3, 6, 3], [3, 0, 3], [3, 0, -3]], "nearest_image_Å": 17}, "run_times": ["r²SCAN relaxation in VASP, with core levels and a triplet's single point (216 atoms): 1,368 s on 16 vCPUs (AMD EPYC).", "r²SCAN relaxation of the perfect cell in VASP, with core levels (216 atoms): 403 s on 16 vCPUs (AMD EPYC).", "r²SCAN single point in VASP, and its Bader charges in critic2, 2 runs (216 atoms): 897 to 924 s each on 16 vCPUs (AMD EPYC).", "r²SCAN single points without a core hole and with each, in VASP, from a semilocal warm-up, 2 runs (216 atoms): 553 to 1,184 s each on 16 vCPUs (AMD EPYC).", "HSE06 single point without a core hole, in VASP, from a semilocal warm-up, 3 runs (216 atoms): 1,335 to 2,337 s each on 16 vCPUs (AMD EPYC, Intel Xeon).", "HSE06 single point with a core hole, in VASP, from a semilocal warm-up, 2 runs (216 atoms): 1,995 to 3,322 s each on 16 vCPUs (AMD EPYC).", "PBEsol single points without a core hole and with each, in VASP, from a semilocal warm-up, 2 runs (216 atoms): 379 to 606 s each on 16 vCPUs (AMD EPYC).", "PBEsol single point without a core hole, in VASP, from a semilocal warm-up (216 atoms): 180 s on 16 vCPUs (AMD EPYC)."]}